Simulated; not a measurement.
{"formula": "Li3PuSe3", "space_group": "R-3", "property": "orbital make-up of the electronic states", "method": {"name": "r²SCAN, with Löwdin's projections of the states", "program": "our DFT code", "known_error": "In our tests on 61 crystals, our DFT code and VASP agreed within 0.05 eV on a centre and 1 point on a share nine times in ten, but another choice of orbitals often changes a share by 10 to 60% of itself, and typically moves a centre by 0.1 eV, or by 0.3 for an early metal's d and 0.7 for a metal's p."}, "notes": ["Our DFT code projects the states on free atoms' orbitals, made orthogonal by Löwdin's method, and our own script averages over energy, so counts and shares are approximate.", "A shell's centre is the mean energy of the middle 80% of its filled states, over all its element's atoms, and its marks are the means around their 10% and 90% points. Its count includes its share of the bonds, so a formally empty shell has one too.", "Energies are from the valence-band top, and states are counted down to −12 eV, or −17 for Pu 6d and Se 4p. A shell may have gaps between its marks, so its centre is a mean and needn't be a level. Weight in a distant band can pull a mark far out, and the centre too.", "In reality the 5f states of Pu are much changed by spin–orbit coupling and by correlation, which are left out, so their figures are only a rough guide.", "The shares of the highest filled and the lowest empty state are means over any states that are degenerate with them. Those within 0.3 eV can differ, since a flatter band nearby can outweigh that state.", "The rest of the states lies in shells that aren't named, such as most elements' outer s, or in no orbital, as between the atoms. Most metals' empty p shells aren't projected on, so their neighbours' counts and shares take in part of that weight.", "The d shell of Pu is wide enough to take in part of the neighbours' states, so its weight in the filled states can be too high.", "These states are calculated without spin–orbit coupling, which would split Se 4p.", "The remaining notes are on the crystal's structure and ground state.", "A partly filled 5f shell has several states in r²SCAN, and a calculation can end in one that is up to 0.1 eV per atom above the lowest, with another gap and another ranking of the magnetic orders.", "r²SCAN puts the filled 5f levels of plutonium too high and the empty ones too low, so the real gap may be much wider than r²SCAN's.", "With spin–orbit coupling a gap in r²SCAN is usually too narrow, so it needn't be nearer the real one than the gap without.", "r²SCAN can choose the wrong magnetic order, or give one to a crystal that really has none."], "caution": "The crystal's structure or ground state is in some doubt; see the notes after the results.", "values": {"filled_shells": {"Pu 6d": {"electrons_per_atom": 2.1, "centre_eV": null, "lower_mark_eV": null, "upper_mark_eV": -1.9}, "Pu 5f": {"electrons_per_atom": 5.3, "centre_eV": -0.56, "lower_mark_eV": -1.9, "upper_mark_eV": 0.0}, "Se 4p": {"electrons_per_atom": 4.9, "centre_eV": -2.31, "lower_mark_eV": -3.4, "upper_mark_eV": -1.3}}, "shares_within_0.3_eV_of_the_valence_band_top_percent": {"Pu 5f": 91, "Se 4p": 7, "the rest": 1}, "shares_within_0.3_eV_of_the_conduction_band_bottom_percent": {"Pu 5f": 89, "Se 4p": 7, "Pu 6d": 2, "the rest": 2}, "shares_of_the_highest_filled_state_percent": {"Pu 5f": 99, "Se 4p": 1}, "shares_of_the_lowest_empty_state_percent": {"Pu 5f": 92, "Se 4p": 4, "Pu 6d": 2, "the rest": 2}}, "structure": {"cell": {"a": 7.39, "c": 20.487}, "sites": [["Li", "18f", 0.0086, 0.309, 0.1219], ["Pu", "6c", 0, 0, 0.3338], ["Se", "18f", 0.0037, 0.3609, 0.9157]], "relaxed_in": "r²SCAN", "starting_structure": "a calculated one from the Alexandria database"}, "ground_state": {"method": "r²SCAN", "program": "our DFT code", "energy_above_hull_meV_per_atom": 16, "magnetic_order": "antiferromagnetic"}, "notes_on_the_results": {"notes": ["Part of Pu 6d lies far down, among the s bands, which pull its lower mark down to −12.4 eV, and can pull its centre too, which comes out at −4.19 eV, so neither is given as a value.", "The remaining notes are on the crystal's structure and ground state.", "The ground state's moments on plutonium are the spins alone, without the orbital moments that spin–orbit coupling brings. The real moments on plutonium, and their order, may be quite different, or they may vanish.", "In its magnetic order, a distortion strains the crystal by up to 0.4%, which is averaged out in the structure that is given.", "The ground state's band edges weren't searched for again with spin–orbit coupling, so its gap with that may be too wide."]}, "run_times": {"this_property": ["Our DFT code, r²SCAN single point with density of states (28 atoms, 75 k-points, 360-point k-mesh for the density of states, spin-polarised): 8.4 min on 16 vCPUs (Intel Xeon)."]}}